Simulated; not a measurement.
{"formula": "La2Ag3In", "space_group": "Fmmm", "property": "relaxed structure and formation energy", "method": {"name": "r²SCAN", "program": "dft", "known_error": "On alloys and other crystals with few anions or none in our tests, it missed measured formation enthalpies by 0.05 eV per atom and volumes by 1.5% on average. Its competing phases and elements may have used any of our builds. Put on one zero, their energies agreed within 0.13 meV per atom in nine of ten, but about one magnetic run in fifty ended in another state."}, "notes": ["A learned potential took the relaxation's first steps, and DFT finished it. No distortion of lower symmetry was looked for, except any that an order of spins or orbitals brings, so the crystal may be unstable against one.", "The hull is built from a list of measured and predicted phases of these elements, in the same method. Most of those were relaxed by a learned potential and then loosely by DFT, which in a few left the potential's cell as it was.", "In our tests the cohesive energies of 22 transition metals missed by 0.4 eV per atom on average, and a compound carries its elements' errors in proportion.", "The states at the Fermi level are averaged over about 0.1 eV.", "A label such as La1 counts that element's sites, in the structure's order.", "The formation energy is relative to double hcp La, fcc Ag and tetragonal In.", "Our list of phases has no other structure of this formula, so none was compared."], "structure": {"cell": {"a": 7.231, "b": 9.815, "c": 17.082}, "sites": [["La", "8f", 0.25, 0.25, 0.25], ["La", "8g", 0.2394, 0, 0], ["Ag", "8i", 0, 0, 0.1663], ["Ag", "16m", 0, 0.2495, 0.4174], ["In", "8i", 0, 0, 0.334]], "relaxed_in": "r²SCAN", "before_relaxation": {"source": "a calculated one from the Alexandria database", "space_group": "Fmmm", "cell": {"a": 7.09, "b": 9.937, "c": 17.287}, "sites": [["La", "8f", 0.25, 0.25, 0.25], ["La", "8g", 0.2407, 0, 0], ["Ag", "8i", 0, 0, 0.1666], ["Ag", "16m", 0, 0.2496, 0.4173], ["In", "8i", 0, 0, 0.3339]]}}, "values": {"formation_energy_eV_per_atom": -0.381, "energy_above_hull_meV_per_atom": 42, "cohesive_energy_eV_per_atom": 3.53, "band_gap_eV": 0.0, "states_at_fermi_level_per_eV_per_atom": 0.75, "unenhanced_sommerfeld_coefficient_mJ_per_K2_per_mol_of_atoms": 1.76, "density_g_per_cm3": 7.85, "volume_Å3_per_atom": 25.26, "magnetic_order": "none", "dimensions_of_bonding": 3, "is_polar": false, "nearest_neighbours_Å": {"Ag–Ag": 2.82, "Ag–In": 2.83, "La–Ag": 3.32}, "neighbours": {"La1": "8 Ag (4 at 3.37 and 4 at 3.38 Å), 4 In at 3.37 Å and 2 La at 3.62 Å", "La2": "10 Ag (4 at 3.32, 2 at 3.33 and 4 at 3.40 Å), 2 In at 3.41 Å and 2 La at 3.46 and 3.77 Å", "Ag1": "2 Ag at 2.84 Å, 3 In (1 at 2.86 and 2 at 3.62 Å) and 6 La (2 at 3.33 and 4 at 3.37 Å)", "Ag2": "4 Ag (1 at 2.82, 1 at 2.84 and 2 at 3.62 Å), 1 In at 2.83 Å and 6 La (2 at 3.32, 2 at 3.38 and 2 at 3.40 Å)", "In": "5 Ag (2 at 2.83, 1 at 2.86 and 2 at 3.62 Å) and 6 La (4 at 3.37 and 2 at 3.41 Å)"}, "lowest_mixture_of_other_formulas": [{"formula": "LaAg2", "space_group": "Imma", "share_of_atoms": 0.5, "formation_energy_eV_per_atom": -0.3, "structure_is_from": "the Materials Project"}, {"formula": "LaAgIn", "space_group": "Imm2", "share_of_atoms": 0.5, "formation_energy_eV_per_atom": -0.546, "structure_is_from": "Alexandria"}], "energy_above_that_mixture_meV_per_atom": 42}, "notes_on_the_results": {"notes": ["The relaxed crystal is itself among the listed phases, one from Alexandria.", "No lower state came from starting with parallel or opposed spins. The first, coarse run had moments, which died in the relaxation."]}, "run_times": {"relaxation_and_ground_state": ["The learned potential PET-MAD, first guess at the structure, which DFT may not use (12 atoms): 12 s on 4 vCPUs (AMD EPYC).", "r²SCAN single point, 8 runs (12 atoms): from 15 s (100 k-points, light settings) to 34 s (100 k-points, spin-polarised, light settings) on 4 vCPUs (AMD EPYC), summing to 3.1 min.", "r²SCAN single point, 5 runs: from 15 s (12 atoms, 300 k-points) to 37 s (24 atoms, 60 k-points, spin-polarised, light settings) on 16 vCPUs (AMD EPYC), summing to 2.1 min.", "r²SCAN relaxation, 2 runs (12 atoms, 144 k-points, spin-polarised, 5 steps): 24 to 54 s each on 16 vCPUs (AMD EPYC).", "r²SCAN single point with band energies (12 atoms, 189 k-points, bands at 137 k-points): 22 s on 16 vCPUs (AMD EPYC).", "Together these used 74 vCPU-minutes."]}}